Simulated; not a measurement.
{"formula": "V2Ru2SbAs", "space_group": "Pm", "property": "refractive index and optical absorption", "method": {"name": "r²SCAN by independent particles, moved to HSE06's gap, without excitons, local fields, phonons or spin–orbit coupling", "program": "dft", "known_error": "In our tests on 54 crystals with direct gaps over 1.2 eV, it missed the refractive index measured below the gap by 3% on average, while Abbe numbers were about a quarter too high, and absorption near the edge was often only half the measured."}, "notes": ["If p, d or f levels of Sb form a band edge, spin–orbit coupling mixes them, which can brighten a weak or forbidden transition, though not one that parity forbids.", "The onsets share the error of HSE06's gap. In our tests on 13 compounds of Ru, Rh or Os without moments, to which it gave under 2.3 eV, HSE06's gap was always wider than the measured one, by 0.35 eV on average.", "Coordinates of k are in the reciprocal axes of the conventional cell."], "caution": "The crystal's structure or ground state is in some doubt; see the notes after the results.", "structure": {"cell": {"a": 10.185, "b": 4.15, "c": 10.217, "beta": 109.51}, "sites": [["V", "1a", 0, 0, 0], ["V", "1a", 0.242, 0, 0.7532], ["V", "1a", 0.4926, 0, 0.5073], ["V", "1a", 0.7467, 0, 0.2662], ["V", "1b", 0.1206, 0.5, 0.3916], ["V", "1b", 0.3717, 0.5, 0.1315], ["V", "1b", 0.6155, 0.5, 0.877], ["V", "1b", 0.8737, 0.5, 0.6303], ["Ru", "1a", 0.0005, 0, 0.7535], ["Ru", "1a", 0.2406, 0, 0.512], ["Ru", "1a", 0.5038, 0, 0.2649], ["Ru", "1a", 0.7448, 0, 0.0053], ["Ru", "1b", 0.1241, 0.5, 0.1209], ["Ru", "1b", 0.3632, 0.5, 0.8738], ["Ru", "1b", 0.6103, 0.5, 0.6243], ["Ru", "1b", 0.8724, 0.5, 0.393], ["Sb", "1a", 0.2458, 0, 0.2593], ["Sb", "1a", 0.4936, 0, 0.0074], ["Sb", "1a", 0.7453, 0, 0.7536], ["Sb", "1b", 0.8743, 0.5, 0.1364], ["As", "1a", 0.9943, 0, 0.5075], ["As", "1b", 0.1194, 0.5, 0.8762], ["As", "1b", 0.3671, 0.5, 0.6304], ["As", "1b", 0.6212, 0.5, 0.3842]], "relaxed_in": "r²SCAN", "starting_structure": "a calculated one from the Open Quantum Materials Database"}, "values": {"refractive_index_at_long_wavelengths": 4.66, "electronic_permittivity": 21.7, "refractive_index_at_589_nm": 6.23, "refractive_index_at_589_nm_by_polarisation": {"at 42° from a": 6.15, "along b": 6.24, "at 22° from c": 6.31}, "birefringence_at_long_wavelengths": 0.02, "birefringence_at_589_nm": 0.157, "abbe_number": null, "onset_of_direct_absorption_at_1_per_μm_eV": 1.6, "onset_above_band_gap_eV": 0.53, "onset_of_direct_absorption_at_10_per_μm_eV": 1.82, "direct_absorption_at_589_nm_per_μm": 64, "efficiency_of_an_ideal_solar_cell_0.5_μm_thick_by_direct_absorption_percent": 19.1}, "ground_state": {"method": "r²SCAN", "program": "dft", "energy_above_hull_meV_per_atom": 42, "magnetic_order": "none"}, "notes_on_the_results": {"notes": ["Every transition is moved up by 0.62 eV, which makes the least direct gap 1.31 eV, as in HSE06. The band gap in HSE06 is 1.07 eV, and without phonons nothing is absorbed between the two.", "The transition across r²SCAN's least direct gap, at a point near k = (0.21, 0.5, −0.2), is forbidden or nearly so: its Kane energy 2|p|²/m is under 0.01 eV. The first transition at that point whose mean Kane energy is 1 eV or more lies 0.70 eV higher.", "The polarisations' onsets lie close together: their spread, from where one reaches 1 per μm to where all do, is 0.04 eV.", "Up to 8 eV, the mean ε₂, smoothed by 0.1 eV, has peaks of 38 at 2.3 eV, 29 at 4.1 eV and 7.2 at 7.0 eV.", "Light of 589 nm lies above the direct gap, so the index there is the real part of a complex one, which we haven't tested and which can change fast with the wavelength. The mean index doesn't rise from 656 nm to 486, where it is 7.55 and 4.22, so it has no Abbe number.", "Sunlight (AM1.5G) offers 44.9 mA/cm² above the band gap of 1.07 eV, of which a film 500 nm thick on a mirror, with no reflection at its front, absorbs 27.2 by direct transitions. With only the radiative loss of a perfect absorber with that gap, a film's efficiency would be 19.1%.", "The remaining notes are on the crystal's structure and ground state.", "In r²SCAN, a gap as narrow as this crystal's is often half the real one, or less."]}, "run_times": {"this_property": ["HSE06 single point with band energies (24 atoms, 48 k-points, bands at 5 k-points): 1.8 min on 32 vCPUs (Intel Xeon).", "r²SCAN single point with independent-particle optics (24 atoms, 84 k-points, 42-point k-mesh for the optics, 338 bands, k·p interpolation between the k-points): 2.6 min on 16 vCPUs (Intel Xeon).", "r²SCAN single point with independent-particle optics (24 atoms, 84 k-points, 1 k-point for the optics, 113 empty bands): 88 s on 16 vCPUs (Intel Xeon).", "Together these used 2.0 vCPU-hours."]}}